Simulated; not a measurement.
{"formula": "Ce(TeO3)2", "space_group": "P2_1/c", "property": "relaxed structure and formation energy", "method": {"name": "r²SCAN", "program": "our DFT code", "known_error": "On oxides and halides in our tests, it missed measured formation enthalpies by 0.07 eV per atom and volumes by 1% on average. Its competing phases and elements may have used any of our builds. Put on one zero, their energies agreed within 0.13 meV per atom in nine of ten, but about one magnetic run in fifty ended in another state."}, "notes": ["A learned potential took the relaxation's first steps, and DFT finished it. No distortion of lower symmetry was looked for, except any that an order of spins or orbitals brings, so the crystal may be unstable against one.", "The values with spin–orbit coupling rest on a further run, with no atom moved. All the others leave it out. In our tests on six compounds, our DFT code and VASP differed by 0.01 eV per atom on average in the coupling's effect on the formation energy.", "The hull is built from a list of measured and predicted phases of these elements, in the same method. Most of those were relaxed by a learned potential and then loosely by DFT, which in a few left the potential's cell as it was.", "A label such as Te1 counts that element's sites, in the structure's order.", "The formation energy is relative to fcc Ce, trigonal Te and O₂ molecules.", "Our list of phases has no other structure of this formula, so none was compared.", "The gap in r²SCAN is typically 20 to 30% too narrow, by our tests.", "With spin–orbit coupling a gap in r²SCAN is usually too narrow, so it needn't be nearer the real one than the gap without."], "caution": "Some of these results are doubtful; see the notes after them.", "structure": {"cell": {"a": 7.077, "b": 11.184, "c": 8.532, "beta": 124.44}, "sites": [["Ce", "4e", 0.2443, 0.0915, 0.003], ["Te", "4e", 0.2264, 0.0783, 0.4585], ["Te", "4e", 0.3057, 0.7236, 0.5679], ["O", "4e", 0.0305, 0.0204, 0.707], ["O", "4e", 0.0632, 0.2227, 0.3841], ["O", "4e", 0.1133, 0.597, 0.5443], ["O", "4e", 0.3544, 0.0981, 0.3161], ["O", "4e", 0.4714, 0.7517, 0.3311], ["O", "4e", 0.5002, 0.5991, 0.5873]], "relaxed_in": "r²SCAN", "before_relaxation": {"source": "a measured one from the Crystallography Open Database", "space_group": "P2_1/c", "cell": {"a": 7.037, "b": 11.063, "c": 8.455, "beta": 124.24}, "sites": [["Ce", "4e", 0.2472, 0.0907, 0.0055], ["Te", "4e", 0.2258, 0.076, 0.4611], ["Te", "4e", 0.302, 0.725, 0.5645], ["O", "4e", 0.0334, 0.0219, 0.7053], ["O", "4e", 0.066, 0.2229, 0.3895], ["O", "4e", 0.112, 0.5963, 0.544], ["O", "4e", 0.3544, 0.0978, 0.3174], ["O", "4e", 0.4674, 0.7467, 0.3297], ["O", "4e", 0.4991, 0.5984, 0.5884]]}}, "values": {"formation_energy_eV_per_atom": -1.946, "energy_above_hull_meV_per_atom": 0, "cohesive_energy_eV_per_atom": 4.79, "band_gap_eV": 1.58, "gap_is_direct": true, "least_direct_gap_eV": 1.58, "density_g_per_cm3": 5.86, "volume_Å3_per_atom": 15.47, "magnetic_order": "none", "formation_energy_with_spin_orbit_eV_per_atom": -1.936, "band_gap_with_spin_orbit_eV": 1.46, "least_direct_gap_with_spin_orbit_eV": 1.46, "dimensions_of_bonding": 3, "is_polar": false, "nearest_neighbours_Å": {"Te–O": 1.87, "Ce–O": 2.23}, "neighbours": {"Ce": "8 O at 2.23 to 2.62 Å", "Te1 and Te2": "3 O at 1.87 to 1.90 Å [TeO₃ trigonal pyramid]", "O1, O2, O4 and O5": "1 Te at 1.87 to 1.90 Å and 1 Ce at 2.23 to 2.46 Å", "O3": "1 Te at 1.89 Å and 2 Ce at 2.33 and 2.41 Å", "O6": "1 Te at 1.90 Å and 2 Ce at 2.33 and 2.62 Å"}, "shortest_distances_of_other_pairs_Å": {"Ce–Ce": 3.99}, "lowest_mixture_of_other_formulas": [{"formula": "TeO2", "space_group": "P4_32_12", "share_of_atoms": 0.667, "formation_energy_eV_per_atom": -1.056, "structure_is_from": "the Materials Project"}, {"formula": "CeO2", "space_group": "Fm-3m", "share_of_atoms": 0.333, "formation_energy_eV_per_atom": -3.718, "structure_is_from": "the Materials Project"}], "energy_above_that_mixture_meV_per_atom": -3}, "measured": ["Measured at an unlisted temperature: a = 7.037 Å, b = 11.063 Å, c = 8.455 Å and β = 124.24° (Meier et al., Zeitschrift für anorganische und allgemeine Chemie 627, 2448, 2001; COD 1531809). The relaxed volume is 2.4% larger. In the measured cell, the relaxed fractional coordinates put every atom within 0.06 Å of its measured place.", "Measured: volume 15.12 Å³/atom (diffraction)."], "notes_on_the_results": {"notes": ["Through its 8 O, Ce shares edges with 2 Ce and 1 Te, and corners with 6 Te. Through its 3 O, Te1 shares corners with 3 Ce. Through its 3 O, Te2 shares an edge with 1 Ce, and corners with 3 Ce.", "The relaxed crystal is itself among the listed phases, one from the Materials Project, and the Materials Project or the COD lists a sample in its space group.", "No moments survive from a start with parallel spins.", "The band gap is direct, at Γ.", "Its band edges weren't searched for again with spin–orbit coupling, so its gap with that may be too wide."]}, "run_times": {"relaxation_and_ground_state": ["The learned potential PET-MAD, first guess at the structure, which DFT may not use (36 atoms): 13 s on 4 vCPUs (Intel Xeon).", "Our DFT code, r²SCAN single point, 2 runs (36 atoms): 14 s (20 k-points, spin-polarised) and 26 s (90 k-points) on 16 vCPUs (AMD EPYC).", "Our DFT code, r²SCAN single point (36 atoms, 12 k-points): 17 s on 4 vCPUs (AMD EPYC).", "Our DFT code, r²SCAN relaxation (36 atoms, 20 k-points, 7 steps): 20 s on 16 vCPUs (AMD EPYC).", "Our DFT code, r²SCAN single point with band energies, 2 runs (36 atoms, 20 k-points): 9 s (bands at 5 k-points) and 20 s (bands at 60 k-points) on 16 vCPUs (AMD EPYC).", "Our DFT code, r²SCAN+SOC single point with band energies (36 atoms, 12 k-points, bands at 13 k-points): 26 s on 16 vCPUs (AMD EPYC).", "Together these used 33 vCPU-minutes."]}}